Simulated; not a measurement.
{"pair": "Cu–Ta", "atomic_numbers": [29, 73], "series": ["Short-range repulsion between Cu and another atom", "Short-range repulsion between Ta and another atom"], "about": "The energy of two neutral atoms as they're pushed together, over that of the separate atoms in the same method. It sets how an ion scatters and slows in plasma etching, sputtering and implantation. Each value is that of the lowest electronic state found with the nuclei at rest. A real collision can be too fast to stay in that state, and can eject electrons, and in a solid the neighbours change the last few eV.", "method": "All-electron calculations in PySCF, spin-unrestricted, with scalar relativity (spin-free X2C), Gaussian nuclei, density fitting and no spin–orbit coupling. The basis is Dyall's uncontracted all-electron triple-zeta one, to which we added even-tempered diffuse functions, and d and f functions in its gaps. It has no counterpoise correction. Of the functionals, r²SCAN is the main one, and only ωB97M-V has a term for dispersion.", "search": "At each distance r²SCAN searched the spins and the numbers of filled σ, π, δ and φ orbitals, in the like double-zeta basis, with real orbitals and the symmetry C2v. It moved one electron at a time, tried the neighbouring distances' configurations and orbitals, and tried opposite spins on the two atoms. The other methods ranked up to twelve of its configurations within 2 eV of its lowest, in that basis. Its own lowest few and each of theirs were then run in the triple-zeta basis, where each method gives its lowest. They all start from r²SCAN's orbitals, so they can miss a state that it puts higher or lacks, as where Hartree–Fock would part the two spins further, or slide into another of the same symmetry. No solution's stability was tested, so one may be a saddle point, and too high. For each free atom, up to eight within 2 eV were run in every method. A d-block atom was also run from every high-spin filling of its s and d orbitals, and of their hybrids. Under about 100 eV, Hartree–Fock then made a like search of its own for the pair, and gives the lower of its two results. MP2 and CCSD(T) weren't run on that search's states.", "correlated_methods": "CCSD(T) is unrestricted MP2 in the triple-zeta basis, plus the difference between CCSD(T) and MP2 in the double-zeta one, without its highest empty orbitals. For the pair it's the lowest over the configurations that are lowest in r²SCAN, ωB97M-V or MP2. A run with an amplitude over 0.6 has broken down, and isn't counted, for the pair or for an atom. CCSD(T) also needs the same Hartree–Fock determinant in both bases. So under 100 eV it isn't given where a jump in the difference between their MP2 correlation energies suggests otherwise, as at about 0.2% of points. MP2 and CCSD(T) correlate the outer 36 of the 102 electrons, and are given only at distances where a gap still lies between those and the rest. In MP2 tests of four heavy pairs that freeze shallow shells, that raised the repulsion by up to 4% at 20 to 110 eV, and by up to 16% at a few eV.", "formulas": "ZBL, Kr–C and Molière aren't calculations of this pair. They're the general screened Coulomb formulas that simulators of sputtering and implantation use, with the last two on Firsov's screening length, as in SDTrimSP's manual (Mutzke et al., report IPP 2019-02).", "numerical_checks": "A sample of 89 pairs was searched again, about twice as widely. Atoms with open d shells are the hardest to search, and there is one such atom in 39 of those pairs, and two in 14. Of the sample's 1845 distances, the second search was over 0.05 eV lower at 5 (at worst by 0.08 eV, for Mg–La at 2.2 Å, or 4% of its energy of 2.11 eV), and the first at 4 (at worst by 0.12 eV, for Br–Zr at 2 Å, or 7.1% of its energy of -1.67 eV). At 24 test geometries of 12 pairs, a much finer grid, exact integrals on the same density, and dropping fewer nearly dependent functions each moved r²SCAN's repulsion by at most 0.004 eV, and at most 0.7%.", "lab_check": "This sort of pair hasn't been checked against measurements, which we have only for pairs of noble gases. Pairs of noble gases missed our check against 26 curves of 14 pairs, which were fitted to the scattering of fast beams between 1954 and 1974, and mostly come from one review (Leonas, Sov. Phys. Usp. 15, 266 (1973)). At the middles of those curves, from 0.4 to 78 eV, r²SCAN's closest approach is off by a mean 5.4% (the mark was 5%, the signed mean is +3.7% and the worst 13%), CCSD(T)'s by 5.4% and the ZBL formula's by 9.7%. In its changes between pairs, of a mean 0.61 Å, r²SCAN is off by 21% (the mark was a third), with the right sign in 219 of the 222 over 0.1 Å.", "doubts": ["All the methods lack spin–orbit coupling, which is strong in Ta. In rough tests of six pairs with W, Pt, Pb or Bi (smeared r²SCAN without spin, in the double-zeta basis), it raised the repulsion by 8 to 48% at 2 to 5 eV, and moved it by up to 5% near 35 eV, and by at most 0.6% over 200 eV. So the last few eV are probably too low, and the free atom's spin needn't be the real one's.", "Some of these results are doubtful; see the notes after them."], "free_atoms_in_r²SCAN": {"Cu": {"spin": 1, "highest_filled_level_eV": -4.91}, "Ta": {"spin": 3, "highest_filled_level_eV": -4.72}}, "energies_eV": [{"distance_Å": 0.35, "r²SCAN": 7516.6, "LDA": 7500.7, "PBE0": 7512.6, "ωB97M-V": 7516.8, "Hartree–Fock": 7516.1, "MP2": 7520.2, "CCSD(T)": 7519.2, "ZBL": 8306.1, "Kr–C": 7632.4, "Molière": 8596.0}, {"distance_Å": 0.4, "r²SCAN": 5054.1, "LDA": 5042.6, "PBE0": 5051.1, "ωB97M-V": 5054.5, "Hartree–Fock": 5050.7, "ZBL": 5738.8, "Kr–C": 5236.0, "Molière": 6166.1}, {"distance_Å": 0.45, "r²SCAN": 3520.8, "LDA": 3511.4, "PBE0": 3518.9, "ωB97M-V": 3521.8, "Hartree–Fock": 3519.4, "ZBL": 4076.6, "Kr–C": 3687.9, "Molière": 4518.6}, {"distance_Å": 0.5, "r²SCAN": 2520.9, "LDA": 2513.2, "PBE0": 2519.6, "ωB97M-V": 2522.2, "Hartree–Fock": 2520.4, "ZBL": 2961.7, "Kr–C": 2654.9, "Molière": 3363.7}, {"distance_Å": 0.6, "r²SCAN": 1346.3, "LDA": 1341.2, "PBE0": 1346.3, "ωB97M-V": 1348.6, "Hartree–Fock": 1348.3, "ZBL": 1647.5, "Kr–C": 1449.6, "Molière": 1927.0}, {"distance_Å": 0.7, "r²SCAN": 727.5, "LDA": 723.9, "PBE0": 727.7, "ωB97M-V": 729.3, "Hartree–Fock": 728.2, "MP2": 727.6, "CCSD(T)": 727.9, "ZBL": 966.0, "Kr–C": 834.6, "Molière": 1138.6}, {"distance_Å": 0.8, "r²SCAN": 407.2, "LDA": 404.8, "PBE0": 407.6, "ωB97M-V": 408.9, "Hartree–Fock": 407.9, "MP2": 405.9, "CCSD(T)": 406.6, "ZBL": 589.0, "Kr–C": 499.4, "Molière": 687.4}, {"distance_Å": 0.9, "r²SCAN": 237.6, "LDA": 235.7, "PBE0": 238.2, "ωB97M-V": 239.2, "Hartree–Fock": 239.0, "MP2": 236.3, "CCSD(T)": 237.1, "ZBL": 370.4, "Kr–C": 307.3, "Molière": 421.7}, {"distance_Å": 1.0, "r²SCAN": 142.6, "LDA": 140.8, "PBE0": 143.2, "ωB97M-V": 144.0, "Hartree–Fock": 144.7, "MP2": 141.6, "CCSD(T)": 142.4, "ZBL": 239.0, "Kr–C": 193.1, "Molière": 261.9}, {"distance_Å": 1.1, "r²SCAN": 86.53, "LDA": 84.79, "PBE0": 87.21, "ωB97M-V": 87.88, "Hartree–Fock": 89.31, "MP2": 85.85, "CCSD(T)": 86.62, "ZBL": 157.7, "Kr–C": 123.2, "Molière": 164.4}, {"distance_Å": 1.2, "r²SCAN": 52.66, "LDA": 50.99, "PBE0": 53.39, "ωB97M-V": 53.98, "Hartree–Fock": 55.92, "MP2": 52.09, "CCSD(T)": 52.99, "ZBL": 106.1, "Kr–C": 79.6, "Molière": 104.0}, {"distance_Å": 1.3, "r²SCAN": 32.07, "LDA": 30.49, "PBE0": 32.83, "ωB97M-V": 33.38, "Hartree–Fock": 35.68, "MP2": 31.45, "CCSD(T)": 32.59, "ZBL": 72.75, "Kr–C": 51.89, "Molière": 66.26}, {"distance_Å": 1.4, "r²SCAN": 19.5, "LDA": 18.01, "PBE0": 20.25, "ωB97M-V": 20.79, "Hartree–Fock": 23.34, "MP2": 18.94, "CCSD(T)": 20.15, "ZBL": 50.7, "Kr–C": 34.08, "Molière": 42.47}, {"distance_Å": 1.5, "r²SCAN": 11.52, "LDA": 10.34, "PBE0": 12.48, "ωB97M-V": 12.97, "Hartree–Fock": 15.69, "MP2": 11.32, "CCSD(T)": 12.36, "ZBL": 35.87, "Kr–C": 22.52, "Molière": 27.36}, {"distance_Å": 1.6, "r²SCAN": 6.448, "LDA": 5.358, "PBE0": 7.439, "ωB97M-V": 7.904, "Hartree–Fock": 10.84, "MP2": 6.609, "CCSD(T)": 7.403, "ZBL": 25.73, "Kr–C": 14.96, "Molière": 17.71}, {"distance_Å": 1.8, "r²SCAN": 1.055, "LDA": 0.142, "PBE0": 1.95, "ωB97M-V": 2.429, "Hartree–Fock": 5.16, "MP2": 1.642, "CCSD(T)": 2.101, "ZBL": 13.72, "Kr–C": 6.681, "Molière": 7.498}, {"distance_Å": 2.0, "r²SCAN": -1.206, "LDA": -1.947, "PBE0": -0.44, "ωB97M-V": 0.005, "Hartree–Fock": 2.341, "MP2": -0.548, "CCSD(T)": -0.211, "ZBL": 7.608, "Kr–C": 3.023, "Molière": 3.215}, {"distance_Å": 2.2, "r²SCAN": -2.057, "LDA": -2.643, "PBE0": -1.421, "ωB97M-V": -1.029, "Hartree–Fock": 0.869, "MP2": -1.394, "CCSD(T)": -1.154, "ZBL": 4.348, "Kr–C": 1.382, "Molière": 1.393}], "closest_approach": {"about": "The turning point of a head-on collision with that energy in the centre-of-mass frame, by interpolating each method's energies.", "values": [{"energy_eV": 1, "distance_Å": {"r²SCAN": 1.803, "LDA": 1.751, "PBE0": 1.861, "ωB97M-V": 1.897, "Hartree–Fock": 2.174, "MP2": 1.843, "CCSD(T)": 1.875, "ZBL": 2.763, "Kr–C": 2.283, "Molière": 2.28}, "formulas'_errors_in_%_of_r²SCAN's_distance": {"ZBL": 53.2, "Kr–C": 26.6, "Molière": 26.4}, "of_the_methods_but_Hartree–Fock": {"spread_in_%_of_r²SCAN's_distance": 8.1, "against_ZBL": "all stop the atoms closer together"}}, {"energy_eV": 3, "distance_Å": {"r²SCAN": 1.706, "LDA": 1.669, "PBE0": 1.746, "ωB97M-V": 1.769, "Hartree–Fock": 1.941, "MP2": 1.726, "CCSD(T)": 1.752, "ZBL": 2.338, "Kr–C": 2.002, "Molière": 2.016}, "formulas'_errors_in_%_of_r²SCAN's_distance": {"ZBL": 37.0, "Kr–C": 17.3, "Molière": 18.2}, "of_the_methods_but_Hartree–Fock": {"spread_in_%_of_r²SCAN's_distance": 5.9, "against_ZBL": "all stop the atoms closer together"}}, {"energy_eV": 10, "distance_Å": {"r²SCAN": 1.526, "LDA": 1.506, "PBE0": 1.544, "ωB97M-V": 1.553, "Hartree–Fock": 1.622, "MP2": 1.524, "CCSD(T)": 1.542, "ZBL": 1.906, "Kr–C": 1.699, "Molière": 1.733}, "formulas'_errors_in_%_of_r²SCAN's_distance": {"ZBL": 24.9, "Kr–C": 11.4, "Molière": 13.6}, "of_the_methods_but_Hartree–Fock": {"spread_in_%_of_r²SCAN's_distance": 3.1, "against_ZBL": "all stop the atoms closer together"}}, {"energy_eV": 30, "distance_Å": {"r²SCAN": 1.314, "LDA": 1.303, "PBE0": 1.319, "ωB97M-V": 1.322, "Hartree–Fock": 1.34, "MP2": 1.309, "CCSD(T)": 1.317, "ZBL": 1.553, "Kr–C": 1.431, "Molière": 1.479}, "formulas'_errors_in_%_of_r²SCAN's_distance": {"ZBL": 18.3, "Kr–C": 8.9, "Molière": 12.6}, "of_the_methods_but_Hartree–Fock": {"spread_in_%_of_r²SCAN's_distance": 1.5, "against_ZBL": "all stop the atoms closer together"}}, {"energy_eV": 100, "distance_Å": {"r²SCAN": 1.071, "LDA": 1.067, "PBE0": 1.072, "ωB97M-V": 1.074, "Hartree–Fock": 1.076, "MP2": 1.069, "CCSD(T)": 1.071, "ZBL": 1.215, "Kr–C": 1.148, "Molière": 1.209}, "formulas'_errors_in_%_of_r²SCAN's_distance": {"ZBL": 13.5, "Kr–C": 7.2, "Molière": 12.9}, "of_the_methods_but_Hartree–Fock": {"spread_in_%_of_r²SCAN's_distance": 0.6, "against_ZBL": "all stop the atoms closer together"}}, {"energy_eV": 300, "distance_Å": {"r²SCAN": 0.856, "LDA": 0.855, "PBE0": 0.856, "ωB97M-V": 0.857, "Hartree–Fock": 0.857, "MP2": 0.855, "CCSD(T)": 0.856, "ZBL": 0.947, "Kr–C": 0.905, "Molière": 0.971}, "formulas'_errors_in_%_of_r²SCAN's_distance": {"ZBL": 10.7, "Kr–C": 5.7, "Molière": 13.5}, "of_the_methods_but_Hartree–Fock": {"spread_in_%_of_r²SCAN's_distance": 0.3, "against_ZBL": "all stop the atoms closer together"}}, {"energy_eV": 1000, "distance_Å": {"r²SCAN": 0.648, "LDA": 0.647, "PBE0": 0.648, "ωB97M-V": 0.648, "Hartree–Fock": 0.648, "ZBL": 0.693, "Kr–C": 0.666, "Molière": 0.725}, "formulas'_errors_in_%_of_r²SCAN's_distance": {"ZBL": 7.0, "Kr–C": 2.9, "Molière": 12.0}, "of_the_methods_but_Hartree–Fock": {"spread_in_%_of_r²SCAN's_distance": 0.2, "against_ZBL": "all stop the atoms closer together"}}, {"energy_eV": 3000, "distance_Å": {"r²SCAN": 0.4736, "LDA": 0.4732, "PBE0": 0.4735, "ωB97M-V": 0.4737, "Hartree–Fock": 0.4736, "ZBL": 0.4979, "Kr–C": 0.4811, "Molière": 0.52}, "formulas'_errors_in_%_of_r²SCAN's_distance": {"ZBL": 5.1, "Kr–C": 1.6, "Molière": 9.8}, "of_the_methods_but_Hartree–Fock": {"spread_in_%_of_r²SCAN's_distance": 0.1, "against_ZBL": "all stop the atoms closer together"}}]}, "momentum_transfer_cross_section": {"about": "The classical scattering integral of 1 − cos θ over the impact area, at that energy in the centre-of-mass frame, by our own quadrature. A calculated curve counts only where it's positive, so the pair's attraction is left out. The nuclear stopping is the energy that the moving atom loses to one at rest, integrated over the impact area, and so is that area times half its loss in a head-on collision. It's for the elements' mean masses, and leaves out electronic stopping.", "values": [{"energy_eV": 100, "area_Å²": {"r²SCAN": 4.11, "LDA": 4.07, "PBE0": 4.12, "ωB97M-V": 4.13, "MP2": 4.08, "CCSD(T)": 4.1, "ZBL": 5.37, "Kr–C": 4.73, "Molière": 5.18}, "formulas'_errors_in_%_of_r²SCAN's_area": {"ZBL": 30.7, "Kr–C": 15.1, "Molière": 26.0}, "nuclear_stopping": {"Cu on Ta": {"energy_in_the_laboratory_eV": 135, "eV_Å²": {"r²SCAN": 214.0, "ZBL": 279.0}}, "Ta on Cu": {"energy_in_the_laboratory_eV": 385, "eV_Å²": {"r²SCAN": 608.0, "ZBL": 795.0}}}}, {"energy_eV": 300, "area_Å²": {"r²SCAN": 2.69, "LDA": 2.68, "PBE0": 2.69, "ωB97M-V": 2.69, "MP2": 2.68, "CCSD(T)": 2.68, "ZBL": 3.33, "Kr–C": 3.03, "Molière": 3.44}, "formulas'_errors_in_%_of_r²SCAN's_area": {"ZBL": 24.0, "Kr–C": 12.7, "Molière": 27.9}, "nuclear_stopping": {"Cu on Ta": {"energy_in_the_laboratory_eV": 405, "eV_Å²": {"r²SCAN": 419.0, "ZBL": 519.0}}, "Ta on Cu": {"energy_in_the_laboratory_eV": 1154, "eV_Å²": {"r²SCAN": 1190.0, "ZBL": 1480.0}}}}, {"energy_eV": 1000, "area_Å²": {"r²SCAN": 1.57, "LDA": 1.57, "PBE0": 1.57, "ωB97M-V": 1.57, "ZBL": 1.84, "Kr–C": 1.7, "Molière": 2.0}, "formulas'_errors_in_%_of_r²SCAN's_area": {"ZBL": 17.4, "Kr–C": 8.3, "Molière": 27.4}, "nuclear_stopping": {"Cu on Ta": {"energy_in_the_laboratory_eV": 1351, "eV_Å²": {"r²SCAN": 817.0, "ZBL": 959.0}}, "Ta on Cu": {"energy_in_the_laboratory_eV": 3848, "eV_Å²": {"r²SCAN": 2330.0, "ZBL": 2730.0}}}}, {"energy_eV": 3000, "area_Å²": {"r²SCAN": 0.888, "LDA": 0.886, "PBE0": 0.888, "ωB97M-V": 0.888, "ZBL": 0.99, "Kr–C": 0.921, "Molière": 1.09}, "formulas'_errors_in_%_of_r²SCAN's_area": {"ZBL": 11.5, "Kr–C": 3.8, "Molière": 22.8}, "nuclear_stopping": {"Cu on Ta": {"energy_in_the_laboratory_eV": 4054, "eV_Å²": {"r²SCAN": 1380.0, "ZBL": 1540.0}}, "Ta on Cu": {"energy_in_the_laboratory_eV": 11543, "eV_Å²": {"r²SCAN": 3940.0, "ZBL": 4400.0}}}}]}, "electronic_states": {"about": "In r²SCAN. The screening is the energy as a share of the bare nuclei's repulsion. The spin is the excess of electrons with one spin over those with the other, or 2S. Where S² is well over S(S + 1), the determinant mixes several spin states, and its spin needn't be the true ground state's. Other methods' spins are given where their lowest configuration's differs. A dipole is positive if the second atom's end is. The next configuration's energy is over the lowest's, and is given only where one that was run lies within 1 eV. It has to differ in its numbers of σ, π, δ or φ electrons, or of doubly filled orbitals.", "values": [{"distance_Å": 0.35, "screening": 0.0863, "electrons": "36 σ, 42 π, 20 δ, 4 φ", "spin": 2, "S²": 2.11, "highest_filled_level_eV": -5.44, "dipole_D": -2.49, "spin_in_other_methods": {"Hartree–Fock": 4}, "next_configuration_eV": 0.77, "starts_tried": 13}, {"distance_Å": 0.4, "screening": 0.0663, "electrons": "36 σ, 42 π, 20 δ, 4 φ", "spin": 2, "S²": 2.05, "highest_filled_level_eV": -7.12, "dipole_D": 1.62, "starts_tried": 15}, {"distance_Å": 0.45, "screening": 0.052, "electrons": "36 σ, 42 π, 20 δ, 4 φ", "spin": 2, "S²": 2.01, "highest_filled_level_eV": -5.86, "dipole_D": 1.23, "starts_tried": 22}, {"distance_Å": 0.5, "screening": 0.0413, "electrons": "36 σ, 42 π, 20 δ, 4 φ", "spin": 2, "S²": 2.01, "highest_filled_level_eV": -5.27, "dipole_D": 1.11, "starts_tried": 22}, {"distance_Å": 0.6, "screening": 0.0265, "electrons": "37 σ, 42 π, 19 δ, 4 φ", "spin": 4, "S²": 6.01, "highest_filled_level_eV": -4.36, "dipole_D": 4.29, "starts_tried": 19}, {"distance_Å": 0.7, "screening": 0.0167, "electrons": "38 σ, 42 π, 18 δ, 4 φ", "spin": 4, "S²": 6.02, "highest_filled_level_eV": -4.94, "dipole_D": 3.73, "next_configuration_eV": 0.8, "starts_tried": 20}, {"distance_Å": 0.8, "screening": 0.0107, "electrons": "38 σ, 42 π, 18 δ, 4 φ", "spin": 4, "S²": 6.02, "highest_filled_level_eV": -4.82, "dipole_D": 3.6, "starts_tried": 19}, {"distance_Å": 0.9, "screening": 0.00702, "electrons": "38 σ, 42 π, 18 δ, 4 φ", "spin": 4, "S²": 6.03, "highest_filled_level_eV": -4.67, "dipole_D": 3.76, "starts_tried": 17}, {"distance_Å": 1.0, "screening": 0.00468, "electrons": "38 σ, 42 π, 18 δ, 4 φ", "spin": 4, "S²": 6.03, "highest_filled_level_eV": -4.53, "dipole_D": 3.84, "next_configuration_eV": 0.96, "starts_tried": 17}, {"distance_Å": 1.1, "screening": 0.00312, "electrons": "38 σ, 42 π, 18 δ, 4 φ", "spin": 4, "S²": 6.03, "highest_filled_level_eV": -4.38, "dipole_D": 3.78, "spin_in_other_methods": {"Hartree–Fock": 6}, "next_configuration_eV": 0.72, "starts_tried": 17}, {"distance_Å": 1.2, "screening": 0.00207, "electrons": "38 σ, 42 π, 18 δ, 4 φ", "spin": 4, "S²": 6.03, "highest_filled_level_eV": -4.19, "dipole_D": 3.59, "spin_in_other_methods": {"Hartree–Fock": 6}, "next_configuration_eV": 0.52, "starts_tried": 17}, {"distance_Å": 1.3, "screening": 0.00137, "electrons": "38 σ, 42 π, 18 δ, 4 φ", "spin": 4, "S²": 6.03, "highest_filled_level_eV": -3.98, "dipole_D": 3.38, "spin_in_other_methods": {"Hartree–Fock": 6}, "next_configuration_eV": 0.28, "starts_tried": 27}, {"distance_Å": 1.4, "screening": 0.000895, "electrons": "38 σ, 42 π, 18 δ, 4 φ", "spin": 4, "S²": 6.04, "highest_filled_level_eV": -3.75, "dipole_D": 3.15, "spin_in_other_methods": {"Hartree–Fock": 6}, "next_configuration_eV": 0.02, "starts_tried": 22}, {"distance_Å": 1.5, "screening": 0.000567, "electrons": "39 σ, 42 π, 17 δ, 4 φ", "spin": 4, "S²": 6.01, "highest_filled_level_eV": -4.32, "dipole_D": 2.21, "next_configuration_eV": 0.22, "starts_tried": 22}, {"distance_Å": 1.6, "screening": 0.000338, "electrons": "39 σ, 42 π, 17 δ, 4 φ", "spin": 4, "S²": 6.02, "highest_filled_level_eV": -4.31, "dipole_D": 2.08, "next_configuration_eV": 0.26, "starts_tried": 23}, {"distance_Å": 1.8, "screening": 6.23e-05, "electrons": "39 σ, 42 π, 17 δ, 4 φ", "spin": 4, "S²": 6.02, "highest_filled_level_eV": -4.18, "dipole_D": 1.7, "next_configuration_eV": 0.27, "starts_tried": 23}, {"distance_Å": 2.0, "screening": -7.91e-05, "electrons": "39 σ, 42 π, 17 δ, 4 φ", "spin": 4, "S²": 6.02, "highest_filled_level_eV": -4.07, "dipole_D": 1.32, "next_configuration_eV": 0.21, "starts_tried": 21}, {"distance_Å": 2.2, "screening": -0.000148, "electrons": "39 σ, 42 π, 17 δ, 4 φ", "spin": 4, "S²": 6.02, "highest_filled_level_eV": -4.06, "dipole_D": 1.11, "next_configuration_eV": 0.14, "starts_tried": 23}]}, "convergence_with_the_basis": [{"distance_Å": 0.5, "r²SCAN_eV": {"double_zeta": 2556.3, "triple_zeta": 2520.9, "quadruple_zeta": 2515.6}, "triple_over_quadruple_in_%": 0.2}, {"distance_Å": 0.9, "r²SCAN_eV": {"double_zeta": 242.0, "triple_zeta": 237.6, "quadruple_zeta": 237.0}, "triple_over_quadruple_in_%": 0.3}, {"distance_Å": 1.3, "r²SCAN_eV": {"double_zeta": 32.62, "triple_zeta": 32.07, "quadruple_zeta": 31.83}, "triple_over_quadruple_in_%": 0.7}, {"distance_Å": 1.6, "r²SCAN_eV": {"double_zeta": 6.637, "triple_zeta": 6.448, "quadruple_zeta": 6.38}, "triple_over_quadruple_in_%": 1.1}], "against_VASP": {"about": "How close VASP's PAW files can come. These are other runs than those above: r²SCAN without spin and with Fermi smearing of 0.3 eV, for the pair and its atoms, so that both codes treat spin and occupations alike. The values are free energies. VASP had its PBE-made files, a cubic box of 11 Å and the stated cutoff. Its error is against PySCF with all electrons, and includes those of its frozen cores, its overlapping spheres, its cutoff and its box, and that of PySCF's basis. The box's reached 3.5% in tests with Cs, at 3 eV. VASP's error is given as a percentage only where the all-electron repulsion is over 3 eV. A null is a run that didn't converge or finish, as VASP's may not where its spheres overlap far.", "values": [{"distance_Å": 1.0, "all_electrons_eV": 142.5, "VASP_eV": {"Cu and Ta at 400 eV": 64.15, "Cu_pv and Ta_pv at 400 eV": 195.0, "Cu_sv_GW and Ta_sv_GW at 900 eV": 167.1}, "error_in_%": {"Cu and Ta at 400 eV": -55.0, "Cu_pv and Ta_pv at 400 eV": 36.9, "Cu_sv_GW and Ta_sv_GW at 900 eV": 17.3}}, {"distance_Å": 1.1, "all_electrons_eV": 86.29, "VASP_eV": {"Cu and Ta at 400 eV": 39.62, "Cu_pv and Ta_pv at 400 eV": 120.3, "Cu_sv_GW and Ta_sv_GW at 900 eV": 96.26}, "error_in_%": {"Cu and Ta at 400 eV": -54.1, "Cu_pv and Ta_pv at 400 eV": 39.4, "Cu_sv_GW and Ta_sv_GW at 900 eV": 11.6}}, {"distance_Å": 1.2, "all_electrons_eV": 52.3, "VASP_eV": {"Cu and Ta at 400 eV": 24.64, "Cu_pv and Ta_pv at 400 eV": 71.08, "Cu_sv_GW and Ta_sv_GW at 900 eV": 55.4}, "error_in_%": {"Cu and Ta at 400 eV": -52.9, "Cu_pv and Ta_pv at 400 eV": 35.9, "Cu_sv_GW and Ta_sv_GW at 900 eV": 5.9}}, {"distance_Å": 1.3, "all_electrons_eV": 31.59, "VASP_eV": {"Cu and Ta at 400 eV": 15.39, "Cu_pv and Ta_pv at 400 eV": 40.5, "Cu_sv_GW and Ta_sv_GW at 900 eV": 32.22}, "error_in_%": {"Cu and Ta at 400 eV": -51.3, "Cu_pv and Ta_pv at 400 eV": 28.2, "Cu_sv_GW and Ta_sv_GW at 900 eV": 2.0}}, {"distance_Å": 1.4, "all_electrons_eV": 18.89, "VASP_eV": {"Cu and Ta at 400 eV": 9.526, "Cu_pv and Ta_pv at 400 eV": 22.65, "Cu_sv_GW and Ta_sv_GW at 900 eV": 18.92}, "error_in_%": {"Cu and Ta at 400 eV": -49.6, "Cu_pv and Ta_pv at 400 eV": 19.9, "Cu_sv_GW and Ta_sv_GW at 900 eV": 0.2}}, {"distance_Å": 1.5, "all_electrons_eV": 11.01, "VASP_eV": {"Cu and Ta at 400 eV": 5.735, "Cu_pv and Ta_pv at 400 eV": 12.51, "Cu_sv_GW and Ta_sv_GW at 900 eV": 10.98}, "error_in_%": {"Cu and Ta at 400 eV": -47.9, "Cu_pv and Ta_pv at 400 eV": 13.6, "Cu_sv_GW and Ta_sv_GW at 900 eV": -0.2}}, {"distance_Å": 1.6, "all_electrons_eV": 6.044, "VASP_eV": {"Cu and Ta at 400 eV": 3.171, "Cu_pv and Ta_pv at 400 eV": 6.653, "Cu_sv_GW and Ta_sv_GW at 900 eV": 6.021}, "error_in_%": {"Cu and Ta at 400 eV": -47.5, "Cu_pv and Ta_pv at 400 eV": 10.1, "Cu_sv_GW and Ta_sv_GW at 900 eV": -0.4}}, {"distance_Å": 1.8, "all_electrons_eV": 0.776, "VASP_eV": {"Cu and Ta at 400 eV": 0.021, "Cu_pv and Ta_pv at 400 eV": 0.913, "Cu_sv_GW and Ta_sv_GW at 900 eV": 0.742}}, {"distance_Å": 2.0, "all_electrons_eV": -1.434, "VASP_eV": {"Cu and Ta at 400 eV": -1.592, "Cu_pv and Ta_pv at 400 eV": -1.395, "Cu_sv_GW and Ta_sv_GW at 900 eV": -1.457}}, {"distance_Å": 2.2, "all_electrons_eV": -2.238, "VASP_eV": {"Cu and Ta at 400 eV": -2.254, "Cu_pv and Ta_pv at 400 eV": -2.221, "Cu_sv_GW and Ta_sv_GW at 900 eV": -2.245}}, {"distance_Å": 2.4, "all_electrons_eV": -2.369, "VASP_eV": {"Cu and Ta at 400 eV": -2.35, "Cu_pv and Ta_pv at 400 eV": -2.352, "Cu_sv_GW and Ta_sv_GW at 900 eV": -2.365}}]}, "notes_on_the_results": {"doubts": ["At 0.35, 0.7, 1, 1.1, 1.2, 1.3, 1.4 Å a coupled-cluster amplitude is over 0.25, so one determinant describes the pair poorly, and MP2 and CCSD(T) are less sure there."]}, "run_times": ["a free atom's levels in PySCF, in r²SCAN and then Hartree–Fock, to choose its frozen core, 2 runs (1 atoms): 3 to 37 s each on 16 vCPUs (AMD EPYC).", "all-electron runs of a free atom in PySCF: a search of its configurations in r²SCAN, and then LDA, PBE0, ωB97M-V, Hartree–Fock, MP2 and CCSD(T), 2 runs (1 atoms): 24 to 388 s each on 16 vCPUs (AMD EPYC, Intel Xeon).", "all-electron runs of the pair at each distance in PySCF: a search of its configurations in r²SCAN, and then LDA, PBE0, ωB97M-V, Hartree–Fock, MP2 and CCSD(T) (2 atoms): 11,833 s on 32 vCPUs (AMD EPYC).", "a search of the pair's configurations, in all-electron Hartree–Fock in PySCF (2 atoms): 5,310 s on 32 vCPUs (Intel Xeon).", "all-electron runs of a free atom in PySCF, from each high-spin filling of its s and d orbitals: r²SCAN, LDA, PBE0, ωB97M-V, Hartree–Fock, MP2 and CCSD(T), 2 runs (1 atoms): 27 to 281 s each on 16 vCPUs (AMD EPYC, Intel Xeon).", "all-electron r²SCAN single points without spin in PySCF, of the pair and its atoms (2 atoms): 450 s on 16 vCPUs (AMD EPYC)."]}